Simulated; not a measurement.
{"title": "SiCl₃* + H* → SiCl₂* + HCl(g), at two neighbouring atoms of a step's edge (Si–SiCl₃ and Si–H) on otherwise H-covered Si(001)-2×1 with unrebonded SB steps", "sort": "elimination from an adsorbed fragment", "process": "epitaxy on Si from the vapour, or its doping, pretreatment or contamination", "equation": "SiCl₃* + H* → SiCl₂* + HCl(g)", "surface": "H-covered Si(001)-2×1 with unrebonded SB steps: a strip of the top layer, three dimers long, that repeats every eight surface spacings. The steps cross its dimer rows, and each atom of their edges keeps a dangling bond. Each dangling bond bears H, except at the reacting site. The site is two neighbouring atoms of a step's edge (Si and Si), of which the first bears SiCl₃ and the second H. In the equation, * marks a group on the surface.", "series": [{"series": "elimination from an adsorbed fragment, as the face changes (reaction: SiCl₃* + H* → SiCl₂* + HCl(g); crystal: Si; cover of the other sites: H)", "what_changes": "the face", "here": "(001)-2×1 with unrebonded SB steps, at two neighbouring atoms of a step's edge (Si–SiCl₃ and Si–H)"}, {"series": "elimination from an adsorbed fragment, as the reaction changes (crystal: Si; face: (001)-2×1 with unrebonded SB steps; cover of the other sites: H; site: two neighbouring atoms of a step's edge)", "what_changes": "the reaction", "here": "SiCl₃* + H* → SiCl₂* + HCl(g), at two neighbouring atoms of a step's edge (Si–SiCl₃ and Si–H)"}], "method": {"slab": "The slab has 7 atomic layers, and was built at the bulk's r²SCAN+rVV10 lattice constants. Its lowest two layers are held, as is the underside's ending of H. The top's reconstruction and cover were chosen, and weren't tested against others. For this record DFT relaxed all but the 128 held atoms of the slab's 307 (Si₂₀₅H₉₉Cl₃), in a periodic cell of 15.37 by 30.75 Å at 90° (4.73 nm²) that is 25 Å high.", "dft": "Plane-wave PAW DFT in our DFT code, with a cutoff of 510 eV (around which the plane waves fade out), the single k-point (0.25, 0.25), Gaussian smearing of 0.02 eV and a dipole correction. Each gas is one molecule in a box, at the same cutoff. Structures were converged on r²SCAN+rVV10's own forces, to 0.03 eV/Å unless a doubt says otherwise, by our optimiser, in which a learned potential only chooses the next point. Each energy is then a single point with a search for lower electronic states, magnetic ones included. The values in HSE06-D3(BJ), rev-vdW-DF2 and RPBE are such single points on r²SCAN+rVV10's structures, and not those methods' own minima or saddles. RPBE has no dispersion term, so can put a state that dispersion binds, as it does a large adsorbed molecule, far too high.", "search": "Paths were searched with the potential PET-MAD (PET-MAD-S 1.6, learned from r²SCAN without spin), with D3(BJ) added. From 6 choices of reacting atoms it relaxed 95 poses with the bonds half made, tried to climb from 2 of them to saddles, and drove the bonds from 10 other starts, and found 7 paths, repeats included. The choices were of these sorts: the group's Cl leaves with the other site's H; the group's Cl leaves with the other site's H, and its Si atom bonds to that site. 2 of the lowest paths were then tried in DFT. The record gives one that runs downhill from the gas if there is one, and otherwise the lowest, preferring those without side reactions. Each saddle has a negative curvature in DFT, and was followed down on both sides. A lower path, or another reaction altogether, may exist.", "zero_point_terms": "They are harmonic, from the vibrations of 11 atoms at and around the reacting bonds, with all the others held. Each is for r²SCAN+rVV10's own states, and needn't suit a method whose value is between others."}, "known_errors": ["This sort of step hasn't been checked against measurements. Where 17 of our saddles' energies from the gas were set against experiments, mostly for small molecules on silicon and metals, r²SCAN+rVV10 was off by 0.38 eV on average (70% of their mean size), and too low in 16. On the same structures the error was 0.30 eV (55%) in rev-vdW-DF2, 0.28 eV (51%) in RPBE.", "In 94 random steps of this kind, a second search with two to four times the tries found a path more than 0.1 eV lower, or one with no barrier, in 6, where barriers averaged 1.0 eV. Six slower ones hadn't ended, and neither search can find a mechanism that wasn't among its routes.", "On our structures, mostly of non-metals, VASP's single points repeated 133 of r²SCAN+rVV10's barriers to 0.008 eV on average (1% of their mean size), and 159 reaction energies to 0.012 eV (1%). A finer k-mesh moved such values by under 0.01 eV on average (under 1%), and by 0.17 eV at most.", "Energies are electronic ones, extrapolated to no smearing, with no zero-point, thermal or entropy terms and no spin–orbit coupling. They hold for this slab and coverage, and the slab's size wasn't varied for this case."], "doubts": ["Some of these results are doubtful; see the notes after them."], "reacting_bonds": {"site_and_mechanism": "the group's Cl leaves with the other site's H", "bonds_to_form": ["Cl305–H303"], "bonds_to_break": ["Si304–Cl305", "Si28–H303"]}, "outcome": "One saddle was found on the path.", "values": [{"quantity": "barrier", "definition": "The energy of the saddle less that of the surface before the step.", "eV": null}, {"quantity": "reverse barrier", "definition": "The energy of the saddle less that of the path's end.", "eV": null}, {"quantity": "reaction energy", "definition": "The energy of the products apart less that of the surface before the step. It's negative where the step releases energy. The surface after was relaxed from this path's end, and may not be in its lowest form.", "eV": {"r²SCAN+rVV10": 2.91, "HSE06-D3(BJ)": 2.89, "rev-vdW-DF2": 2.78, "RPBE": 2.38}, "agreement": "The slab's 3 methods with dispersion agree on the sign, and span 0.13 eV, or 4% of r²SCAN+rVV10's value. RPBE, without dispersion, has the same sign as r²SCAN+rVV10.", "zero_point_term_to_add_eV": {"r²SCAN+rVV10": -0.09}}, {"quantity": "reaction energy to the lowest product found", "definition": "The same equation's energy, to the lowest product of a separate search over sites and conformers, which a learned potential proposed and DFT relaxed. No path to that product was calculated. This case's series take this value. Its route or site, before it relaxed: the group's Cl leaves with the other site's H, and its Si atom bonds to that site. In it Si28 is bonded to Si59, Si4, Si60 and Si304; Si304 is bonded to Cl307, Cl306, Si28 and Si27.", "eV": {"r²SCAN+rVV10": 2.34, "HSE06-D3(BJ)": 2.31, "rev-vdW-DF2": 2.15, "RPBE": 1.73}, "agreement": "The slab's 3 methods with dispersion agree on the sign, and span 0.19 eV, or 8% of r²SCAN+rVV10's value. RPBE, without dispersion, has the same sign as r²SCAN+rVV10."}, {"quantity": "reaction energy before anything leaves", "definition": "The energy of the path's end less that of the surface before the step.", "eV": {"r²SCAN+rVV10": 2.65, "HSE06-D3(BJ)": 2.6, "rev-vdW-DF2": 2.52, "RPBE": 2.46}, "agreement": "The slab's 3 methods with dispersion agree on the sign, and span 0.13 eV, or 5% of r²SCAN+rVV10's value. RPBE, without dispersion, has the same sign as r²SCAN+rVV10.", "zero_point_term_to_add_eV": {"r²SCAN+rVV10": -0.07}}, {"quantity": "desorption energy of what leaves", "definition": "The energy of the products apart less that of the path's end. It includes the surface's relaxation afterwards, and no barrier to it was searched for.", "eV": {"r²SCAN+rVV10": 0.26, "HSE06-D3(BJ)": 0.29, "rev-vdW-DF2": 0.26, "RPBE": -0.07}, "agreement": "The slab's 3 methods with dispersion agree on the sign, and span 0.03 eV, or 12% of r²SCAN+rVV10's value. RPBE, without dispersion, has the opposite sign to r²SCAN+rVV10.", "zero_point_term_to_add_eV": {"r²SCAN+rVV10": -0.02}}], "notes": ["No rate is given, since the barrier or the vibrations that were calculated don't support one.", "HSE06-D3(BJ)'s values are less sure, since the program warned of the saddle (dispersion reference change)."], "states": {"about": "All of these are r²SCAN+rVV10's, unless a key names another method. An atom's number is its place in the cell, and a bonded neighbour is any atom within about 1.3 times the sum of the covalent radii, which at a saddle can be a mere contact. Energies count from the surface before the step, with any arriving gas far away. An imaginary wavenumber is from DFT's curvature along a direction that the optimiser's model gave, so its size is a lower limit. Stiff vibrations are the harmonic ones above 1300 cm⁻¹, of the atoms around the reacting bonds alone. Bader's charges are left out where their basins were doubtful, and on a slab with covalent bonds between like atoms, where their signs can mislead. Löwdin's are on another scale, and are too positive by the electrons that their orbitals miss, as their mean shows. Atoms' moments are Hirshfeld's. A slab's gap and edges are those of the whole thin slab at its k-points, surface states and underside included, so they aren't the material's own. Those points omit Γ, so they can overstate even the slab's gap, and serve only to compare states. Where a molecule has no bound empty level, its LUMO is a state of its box. The dipole is the whole cell's, and is positive where its positive end is on top.", "in_order": [{"state": "the surface before the step", "is": "a minimum", "energy_eV": 0.0, "lengths_Å": {"Cl305–H303": 2.94, "Si304–Cl305": 2.05, "Si28–H303": 1.49}, "stiff_vibrations_per_cm": [2163, 2170], "bonded_neighbours_Å": {"Si28": "H303 1.49, Si59 2.35, Si4 2.36, Si60 2.36", "H303": "Si28 1.49", "Si304": "Cl307 2.05, Cl305 2.05, Cl306 2.05, Si27 2.37", "Cl305": "Si304 2.05"}, "loewdin_charges_e": {"Si28": 0.14, "H303": -0.05, "Si304": 0.91, "Cl305": -0.21, "mean of all atoms": 0.04}, "gap_eV": {"r²SCAN+rVV10": 1.97, "HSE06-D3(BJ)": 2.43}, "band_edges_from_the_vacuum_eV": {"r²SCAN+rVV10": {"highest_filled": -5.47, "lowest_empty": -3.5}, "HSE06-D3(BJ)": {"highest_filled": -5.73, "lowest_empty": -3.31}}, "dipole_e_Å": 0.24}, {"state": "the path's start", "is": "a minimum", "energy_eV": 0.0, "lengths_Å": {"Cl305–H303": 2.95, "Si304–Cl305": 2.05, "Si28–H303": 1.49}}, {"state": "the saddle", "is": "a saddle", "energy_eV": 3.2, "lengths_Å": {"Cl305–H303": 1.42, "Si304–Cl305": 2.95, "Si28–H303": 1.91}, "angles_deg": {"Si304–Cl305–H303": 109, "Si28–H303–Cl305": 158}, "imaginary_wavenumber_per_cm": 316, "stiff_vibrations_per_cm": [2170], "bonded_neighbours_Å": {"Si28": "Si59 2.33, Si60 2.34, Si4 2.34", "H303": "Cl305 1.42", "Si304": "Cl306 2.07, Cl307 2.08, Si27 2.42", "Cl305": "H303 1.42"}, "loewdin_charges_e": {"Si28": 0.03, "H303": 0.14, "Si304": 0.61, "Cl305": -0.2, "mean of all atoms": 0.04}, "moments_muB": {"cell": 0.0, "Si304": 0.47, "Si28": -0.34, "Cl305": -0.11}, "gap_eV": {"r²SCAN+rVV10": 0.45, "HSE06-D3(BJ)": 0.84}, "dipole_e_Å": 0.06}, {"state": "the path's end", "is": "a minimum", "energy_eV": 2.65, "lengths_Å": {"Cl305–H303": 1.31, "Si304–Cl305": 5.58, "Si28–H303": 2.42}, "stiff_vibrations_per_cm": [2169, 2504], "bonded_neighbours_Å": {"Si28": "Si59 2.32, Si4 2.34, Si60 2.35", "H303": "Cl305 1.31", "Si304": "Cl307 2.07, Cl306 2.08, Si27 2.34, Si23 2.81", "Cl305": "H303 1.31"}, "loewdin_charges_e": {"Si28": 0.0, "H303": 0.21, "Si304": 0.61, "Cl305": -0.2, "mean of all atoms": 0.04}, "moments_muB": {"cell": 0.0, "Si28": -0.49, "Si304": 0.34}, "gap_eV": {"r²SCAN+rVV10": 0.76, "HSE06-D3(BJ)": 1.12}, "dipole_e_Å": 0.1, "other_bonds_since_the_reactants": "Si23–Si304 formed"}, {"state": "the surface after the step", "is": "a minimum", "stiff_vibrations_per_cm": [2162], "bonded_neighbours_Å": {"Si28": "Si59 2.33, Si4 2.34, Si60 2.35", "Si304": "Cl307 2.07, Cl306 2.08, Si27 2.34, Si23 2.80"}, "loewdin_charges_e": {"Si28": 0.02, "Si304": 0.62, "mean of all atoms": 0.04}, "moments_muB": {"cell": 0.0, "Si28": -0.57, "Si304": 0.33}, "gap_eV": {"r²SCAN+rVV10": 0.83, "HSE06-D3(BJ)": 1.15}, "band_edges_from_the_vacuum_eV": {"r²SCAN+rVV10": {"highest_filled": -4.91, "lowest_empty": -4.08}, "HSE06-D3(BJ)": {"highest_filled": -5.12, "lowest_empty": -3.97}}, "dipole_e_Å": 0.25, "other_bonds_since_the_reactants": "Si23–Si304 formed"}, {"state": "the leaving gas", "is": "a molecule of HCl", "lengths_Å": {"Cl305–H303": 1.28}, "stiff_vibrations_per_cm": [2970], "bonded_neighbours_Å": {"H303": "Cl305 1.28", "Cl305": "H303 1.28"}, "loewdin_charges_e": {"H303": 0.28, "Cl305": -0.19, "mean of all atoms": 0.05}, "homo_lumo_gap_eV": {"r²SCAN+rVV10": 7.77, "HSE06-D3(BJ)": 8.29}}]}, "structures": {"about": "Positions in Å of the reacting groups and the atoms that hold them, with the vacuum along +z. The slab is periodic in its plane, so two bonded atoms may be printed a cell apart. The minima and saddles are r²SCAN+rVV10's.", "the path's start": "Si4 10.84 15.44 14.99; Si23 7.70 8.79 13.60; Si27 7.72 13.58 13.90; Si28 11.49 13.51 13.80; Si59 9.59 13.35 12.44; Si60 13.45 13.50 12.49; H303 11.56 12.32 14.70; Si304 7.56 12.25 15.85; Cl305 9.28 11.19 16.19; Cl306 7.28 13.36 17.56; Cl307 5.93 11.02 15.84", "the saddle": "Si4 10.82 15.46 14.99; Si23 7.71 8.84 13.62; Si27 7.74 13.51 13.90; Si28 11.49 13.62 13.69; Si59 9.57 13.35 12.41; Si60 13.48 13.49 12.47; H303 11.19 12.31 15.04; Si304 7.61 11.99 15.78; Cl305 10.53 11.66 16.12; Cl306 7.76 13.03 17.57; Cl307 5.68 11.22 15.89", "the path's end": "Si4 10.81 15.39 15.01; Si23 7.69 8.93 13.67; Si27 7.75 13.52 13.72; Si28 11.46 13.56 13.71; Si59 9.61 13.39 12.31; Si60 13.47 13.47 12.49; H303 12.30 12.23 15.55; Si304 7.76 11.47 14.86; Cl305 13.07 11.84 16.53; Cl306 9.45 11.38 16.06; Cl307 6.13 11.40 16.15"}, "notes_on_the_results": {"doubts": ["On this path the group's Si atom doesn't bond to the site that has lost its H. So the path's reaction energy, and any reverse barrier, are those of a form that lies well above the lowest product.", "Another proposed path, which might be lower, came to nothing in DFT. It reacted in another way first."]}, "run_times": ["relaxations with the learned potential PET-MAD and D3(BJ) (307 atoms): 66 s on 8 vCPUs (AMD EPYC).", "search for the step's paths with the learned potential PET-MAD and D3(BJ) (307 atoms): 8,486 s on 16 vCPUs (AMD EPYC).", "r²SCAN+rVV10 relaxation in our DFT code, with the learned potential PET-MAD choosing the steps (307 atoms): 238 s on 16 vCPUs (AMD EPYC).", "a run of our DFT code that needed more memory, 4 runs (305 to 307 atoms): 158 to 440 s each on 16 vCPUs (AMD EPYC, Intel Xeon).", "r²SCAN+rVV10 single point in our DFT code, with a search for lower electronic states, 7 runs (305 to 307 atoms): 226 to 1,191 s each on 32 vCPUs (AMD EPYC, Intel Xeon).", "r²SCAN+rVV10 search for saddles and their ends in our DFT code, with the learned potential PET-MAD choosing the steps (307 atoms): 35,848 s on 32 vCPUs (Intel Xeon).", "r²SCAN+rVV10 relaxation in our DFT code, with the learned potential PET-MAD choosing the steps, 2 runs (305 atoms): 189 to 303 s each on 32 vCPUs (AMD EPYC).", "r²SCAN+rVV10 relaxation of a molecule in our DFT code, with the learned potential PET-MAD choosing the steps (2 atoms): 15 s on 8 vCPUs (AMD EPYC).", "r²SCAN+rVV10 single point of a molecule in our DFT code, with a search for lower electronic states (2 atoms): 17 s on 8 vCPUs (AMD EPYC).", "rev-vdW-DF2 single point of a molecule in our DFT code, with a search for lower electronic states (2 atoms): 11 s on 8 vCPUs (AMD EPYC).", "RPBE single point of a molecule in our DFT code, with a search for lower electronic states (2 atoms): 7 s on 8 vCPUs (AMD EPYC).", "HSE06-D3(BJ) single point of a molecule in our DFT code, with a search for lower electronic states (2 atoms): 12 s on 8 vCPUs (AMD EPYC).", "rev-vdW-DF2 single point in our DFT code, with a search for lower electronic states, 2 runs (305 to 307 atoms): 145 to 189 s each on 32 vCPUs (AMD EPYC, Intel Xeon).", "RPBE single point in our DFT code, with a search for lower electronic states, 2 runs (305 to 307 atoms): 186 to 323 s each on 16 vCPUs (AMD EPYC, Intel Xeon).", "HSE06-D3(BJ) single point in our DFT code, with a search for lower electronic states, 2 runs (305 to 307 atoms): 51 to 53 s each on one H100.", "rev-vdW-DF2 single points on 3 structures in our DFT code, with a search for lower electronic states (307 atoms): 836 s on 32 vCPUs (AMD EPYC).", "RPBE single points on 3 structures in our DFT code, with a search for lower electronic states (307 atoms): 731 s on 32 vCPUs (AMD EPYC).", "HSE06-D3(BJ) single points on 3 structures in our DFT code, with a search for lower electronic states (307 atoms): 175 s on one H100.", "r²SCAN+rVV10 force constants by finite differences in our DFT code, 3 runs (305 to 307 atoms): 4,581 to 11,855 s each on 32 vCPUs (AMD EPYC, Intel Xeon).", "r²SCAN+rVV10 force constants by finite differences in our DFT code (2 atoms): 25 s on 8 vCPUs (AMD EPYC).", "r²SCAN+rVV10 force constants by finite differences in our DFT code (307 atoms): 2,557 s on 16 vCPUs (AMD EPYC).", "search for the lowest product with the learned potential PET-MAD and D3(BJ) (307 atoms): 760 s on 16 vCPUs (Intel Xeon).", "ωB97M-V single point in our DFT code, with a search for lower electronic states (305 atoms): 249 s on one H100."]}